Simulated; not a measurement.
{"film": "amorphous Ga₂O₃", "defect": "one N in place of an O", "series": "N atoms in place of O in amorphous Ga₂O₃, from site to site", "method": "Plane-wave PAW DFT in our DFT code, at the one k-point (¼, ¼, ¼) and at the film's own fixed lattice. r²SCAN found the structures, with the middle of a smooth cutoff at 330 eV in the searches and then at 540 eV. HSE06, DD-PBE0 and HISS are single points at those structures, at 510 eV. DD-PBE0 has 1/ε∞ = 0.307 of exact exchange, by the film's calculated ε∞, and HISS is a double range-separated hybrid. An even number of electrons was relaxed without spin, and then tested for a lower magnetic state in r²SCAN, but not in the hybrids. \"HSE06, relaxed\" is no single point, but has each structure converged again in HSE06. At each charge DFT relaxed starting structures about the site. Where a first round of those gave a form of the wanted sort, with an even number of electrons, a learned potential proposed more. The lowest form of that sort was taken, which needn't be the lowest in the cell. Where hops were searched, it then settled, step by step, into any lower minimum that it reaches with its charge kept, either over less than 0.2 eV or, if that minimum is no hop away, by a way no higher than its lowest hop. The film wasn't annealed about it. At −1 it's the ion N³⁻ at the chosen O's site, or within 2.5 Å of it. At 0 that N has one hole, and at +1 it's bonded to a neighbouring O, wherever the two then lie. A lone N with two holes, or one that is bonded to several O, wasn't searched. A single hole counts as trapped if two atoms have at least 0.45 of its spin in r²SCAN, by Hirshfeld's moments. r²SCAN tends to spread a hole, and to distort the film too little about it. It may find none where a hybrid would, and the hybrids' single points may bind one too weakly. That, or a missed form, would make the correlation energy U too low. A formation energy has the Fermi level at the same method's conduction edge, counts N from ½N₂ and O from ½O₂ at rest, and has Kumagai and Oba's correction for a charge's images. A level (q/q′) is the Fermi level at which those charges' lowest forms tie. Unless they say otherwise, levels are counted from the same method's conduction edge in the perfect cell, with its atoms at rest, so a positive one is in the band. The valence edge is that cell's highest filled level, and a level under it means that the holes would rather be in the band. Two charges' forms may lie at different places, and what is calculated from both then includes the energy of that move. The edges are from a 2×2×2 mesh through Γ. Electrons that spread over more than a quarter of the atoms are the band's, and give no value. Atoms' charges and spins, lengths and harmonic wavenumbers are r²SCAN's, the last with all but the defect's own atoms held. A free energy adds the ideal gases, those atoms' modes and an O₂'s spin states, less the chosen O's three modes for each O of the film that those atoms include or replace, and no other change in the film's vibrations or edges. To see whether the glass itself had relaxed, each of r²SCAN's forms was undone and relaxed, which can miss a gain. A form one hop away wasn't, and may include one. It's the end of a hop that was recorded, and others may end lower. In, Ga and Zn count as bonded to O, F or N within 2.65, 2.35 and 2.5 Å, and to Cl within 0.35 more. Two anions are bonded within 2.1 Å, or 2.3 with Cl. A metal's count of O leaves out an added O₂. Its bond to O is broken or made if it passes that length by 0.15 Å on both sides. Coordinates are in Å from the middle of the defect's anions, or from the O that has most of a lone hole, as are a form's distances to the chosen site and to other forms. The film's change leaves out any atom that is added or taken out, with its bonds.", "film's_making": "The film is modelled by 8 cubic, periodic and stoichiometric cells of 180 atoms, with no surface and no hydrogen of their own. A learned potential cooled each from a melt, at 10 K/ps from 1,900 to 700 K, at no pressure. r²SCAN relaxed the cells to zero pressure, though a cube keeps a shear stress of about 1 GPa, and aged them: it put a vacancy (neutral, and +2) or a proton at each O, or a hydride beside each metal atom, relaxed, undid that and relaxed again, and kept any form that was over 0.04 eV lower with no O–O or metal–metal bond. A wider search can still find lower ones. A sputtered or ALD film isn't made so, and its structure may differ.", "known_errors": "At 30 sites of ten such defects in three compositions, r²SCAN's search was repeated with up to twice the starts and other random shakes. Of their 55 forms, 51 kept their energy within 0.05 eV. The other four differed by 0.3 to 0.5 eV (20 to 35% of r²SCAN's mean gap), two each way, so a search can miss a lower form. In cells four times as large, relaxed again in r²SCAN at the lower cutoff and with no new search, 55 formation energies moved by 0.13 eV, and 39 levels by 0.12 (root mean squares; both about 9% of that gap). Those of charged added O, of two holes and of two trapped electrons moved by up to 0.5. At the same structures, 16 r²SCAN levels differed in VASP by 0.04 eV, and 47 formation energies by 0.08 (root mean squares; 3 and 6% of that gap). From each method's conduction edge, 27 two-electron levels of added O, and of N, F or Cl in an O's place, lay on average 0.60 eV higher in r²SCAN than in the RPA with G₀W₀'s edge, and 0.42 higher in HSE06 (20 and 14% of G₀W₀'s gap). DD-PBE0's and HISS's differed from the RPA's by 2 and 4% of it (root mean squares).", "lab_check": "No energy or level of this defect in an amorphous film was compared with a measurement, so those and their trends with composition are unchecked. In crystals, the enthalpies of making Zn₃N₂, GaN and InN from their metals' oxides and N₂, with O₂ given off, were compared with measured ones, at 298 K and with r²SCAN's harmonic modes. HSE06's were 8% too low (0.39 eV for each N; a root mean square), which misses our bar of 0.2 eV, DD-PBE0's 8%, r²SCAN's 6% and HISS's 3%. HSE06's changes between metals were off by 22% of the measured changes, within our bar of 50%. In crystalline ZnO, the (0/−1) level's depth under the conduction edge was compared with a measured optical threshold. HSE06's was 45% too shallow (0.95 eV), which misses our bar of 0.3 eV, r²SCAN's 72%, DD-PBE0's 30% and HISS's 27%, though a threshold can overstate a level's depth. There HSE06 puts most of the neutral form's hole on N, as is observed. The level's change between oxides is unchecked. HSE06's gap of amorphous InGaZnO₄ is 21% under measured ones, and DD-PBE0's and HISS's are 8 to 9% over.", "cell": {"atoms": "Ga72 O108", "side_Å": 12.88, "film's_density_g/cm³": 5.26}, "site": "cell 2, site 154 (Ga3), an O that was chosen at random, apart from its cell's others", "that_O_in_the_perfect_film": {"its_metals_(and_how_many_O_each_has)": "Ga at 1.85 Å (5 O), Ga at 1.85 Å (5 O), Ga at 1.96 Å (5 O)", "Bader_charge_e": -1.33, "electron's_potential_energy_over_the_mean_at_O_eV": 0.39, "atoms_within_3.5_Å_of_it_xyz": "O 0.00 0.00 0.00; Ga -0.33 1.22 -1.35; Ga 0.34 -0.10 1.82; Ga -1.52 -1.25 0.01; O -1.75 -0.36 -1.67; O -0.77 -1.66 1.68; O 0.75 2.66 -0.64; O 1.78 1.17 1.94; O -1.09 0.93 2.51; O 0.68 0.92 -2.96; Ga 1.83 2.61 0.84; O -1.39 -2.83 -1.00; O -1.96 2.22 -1.52; O 1.82 -1.25 2.57"}, "cell's_gap_eV": {"r²SCAN": 2.5, "HSE06": 3.67, "DD-PBE0": 4.98, "HISS": 4.73, "HSE06, relaxed": 3.7}, "calculated_static_permittivity_in_the_correction": 11.1, "charges": [{"charge": "+1", "starting_structures": "42", "it_is": "N bonded to an O", "bonds": ["O–N at 1.484 Å"], "its_anions": [{"atom": "O", "its_metals_(and_how_many_O_each_has)": "Ga at 1.84 Å (4 O)", "Bader_charge_e": -0.89}, {"atom": "N", "its_metals_(and_how_many_O_each_has)": "Ga at 1.82 Å (3 O), Ga at 1.88 Å (4 O)", "Bader_charge_e": -0.96}], "from_the_chosen_site_Å": 2.47, "film's_change": {"furthest_move": "O by 2.53 Å", "move_over_0.5_Å": "3 O and 1 Ga", "bonds_broken": "3 Ga–O", "bonds_made": "3 Ga–O"}, "atoms_within_3.5_Å_xyz": "O 0.36 0.64 -0.10; N -0.36 -0.64 0.10; Ga -1.44 -0.47 -1.35; Ga 2.14 0.21 -0.21; Ga 0.38 -2.07 1.08; O 2.22 -1.21 0.94; O -0.46 0.34 -2.76; Ga -0.76 0.81 2.86; O -2.32 0.26 2.06; O -2.87 0.62 -1.11; Ga 0.00 2.09 -2.39; O -0.32 2.42 2.21; O 1.72 2.31 -1.79; O -1.83 -2.25 -1.77; O -1.50 -2.56 1.66; O 2.87 1.75 0.52; O 2.83 -0.16 -1.91; Ga -0.93 3.29 0.65", "its_own_atoms'_wavenumbers_cm⁻¹": [897, 845, 557, 344, 257, 221], "highest_filled_Kohn–Sham_level,_where_it's_over_the_valence_edge_and_lies_at_the_defect,_from_the_conduction_edge_eV": {"r²SCAN": -1.06, "HSE06": -2.07, "DD-PBE0": -3.31, "HISS": -2.99, "HSE06, relaxed": -1.98}, "formation_energy_eV": {"r²SCAN": 6.35, "HSE06": 6.56, "DD-PBE0": 7.22, "HISS": 7.31, "HSE06, relaxed": 6.57}, "of_which_the_images'_correction_in_r²SCAN_eV": 0.13, "to_add_for_a_free_energy_eV": {"against": "1 bar of N₂ and 0.2 bar of O₂"}}, {"charge": "0", "starting_structures": "6, of which 1 shared their charge with a band, or had no bond to hold it", "its_anions": [{"atom": "N", "its_metals_(and_how_many_O_each_has)": "Ga at 1.89 Å (4 O), Ga at 1.89 Å (4 O), Ga at 1.99 Å (4 O)", "Bader_charge_e": -1.16, "spin": 0.8}], "atoms_with_at_least_0.1_of_the_hole's_spin": [{"atom": "N", "its_metals_(and_how_many_O_each_has)": "Ga at 1.89 Å (4 O), Ga at 1.89 Å (4 O), Ga at 1.99 Å (4 O)", "Bader_charge_e": -1.16, "spin": 0.8, "is_the_defect's_own_atom": true}], "from_the_chosen_site_Å": 0.11, "film's_change": {"furthest_move": "O by 0.10 Å"}, "atoms_within_3.5_Å_xyz": "N 0.00 0.00 0.00; Ga -0.26 1.21 -1.43; Ga 0.42 -0.22 1.83; Ga -1.49 -1.32 -0.02; O -1.74 -0.47 -1.74; O -0.71 -1.79 1.66; O -1.05 0.82 2.45; O 0.83 2.64 -0.68; O 1.83 1.12 1.99; O 0.73 0.85 -3.02; Ga 1.86 2.52 0.82; O -1.92 2.14 -1.58; O -1.36 -2.90 -1.03; O 1.89 -1.33 2.53", "formation_energy_eV": {"r²SCAN": 4.97, "HSE06": 5.04, "DD-PBE0": 5.04, "HISS": 5.11, "HSE06, relaxed": 5.03}}, {"charge": "−1", "starting_structures": "21", "it_is": "a nitride ion", "its_anions": [{"atom": "N", "its_metals_(and_how_many_O_each_has)": "Ga at 1.82 Å (4 O), Ga at 1.83 Å (4 O), Ga at 1.89 Å (4 O)", "Bader_charge_e": -1.63}], "from_the_chosen_site_Å": 0.18, "film's_change": {"furthest_move": "O by 0.24 Å"}, "atoms_within_3.5_Å_xyz": "N 0.00 0.00 0.00; Ga -0.40 1.31 -1.21; Ga 0.21 -0.01 1.82; Ga -1.49 -1.16 0.05; O -1.95 -0.32 -1.64; O -0.89 -1.63 1.80; O 0.67 2.82 -0.57; O 1.63 1.34 2.16; O -1.26 1.01 2.58; O 0.52 1.07 -2.92; Ga 1.68 2.69 0.94; O -1.61 -2.78 -0.92; O 1.70 -1.15 2.66; O -2.06 2.30 -1.47", "its_own_atoms'_wavenumbers_cm⁻¹": [883, 627, 342], "highest_filled_Kohn–Sham_level,_where_it's_over_the_valence_edge_and_lies_at_the_defect,_from_the_conduction_edge_eV": {"r²SCAN": -0.98, "HSE06": -1.88, "DD-PBE0": -3.09, "HISS": -2.68, "HSE06, relaxed": -1.91}, "formation_energy_eV": {"r²SCAN": 4.06, "HSE06": 3.81, "DD-PBE0": 3.33, "HISS": 3.61, "HSE06, relaxed": 3.79}, "of_which_the_images'_correction_in_r²SCAN_eV": 0.15, "to_add_for_a_free_energy_eV": {"against": "1 bar of N₂ and 0.2 bar of O₂", "100 °C": -0.05}}], "between_the_charges'_forms_in_r²SCAN_Å": {"+1 and 0": 2.4, "+1 and −1": 2.6, "0 and −1": 0.3}, "levels_from_the_conduction_edge_eV": {"(+1/−1)": {"r²SCAN": -1.14, "HSE06": -1.37, "DD-PBE0": -1.95, "HISS": -1.85, "HSE06, relaxed": -1.39}, "(+1/0)": {"r²SCAN": -1.38, "HSE06": -1.52, "DD-PBE0": -2.18, "HISS": -2.2, "HSE06, relaxed": -1.53}, "(0/−1)": {"r²SCAN": -0.91, "HSE06": -1.22, "DD-PBE0": -1.71, "HISS": -1.49, "HSE06, relaxed": -1.25}}, "those_levels_over_the_valence_edge_eV": {"(+1/−1)": {"r²SCAN": 1.35, "HSE06": 2.3, "DD-PBE0": 3.03, "HISS": 2.88, "HSE06, relaxed": 2.31}, "(+1/0)": {"r²SCAN": 1.12, "HSE06": 2.15, "DD-PBE0": 2.8, "HISS": 2.52, "HSE06, relaxed": 2.17}, "(0/−1)": {"r²SCAN": 1.59, "HSE06": 2.45, "DD-PBE0": 3.27, "HISS": 3.23, "HSE06, relaxed": 2.46}}, "correlation_energy_U,_the_second_electron's_level_less_the_first's_eV": {"r²SCAN": 0.47, "HSE06": 0.3, "DD-PBE0": 0.47, "HISS": 0.71, "HSE06, relaxed": 0.29}, "stablest_of_these_charges_at_the_conduction_edge,_before_any_hop": {"r²SCAN": "−1", "HSE06": "−1", "DD-PBE0": "−1", "HISS": "−1", "HSE06, relaxed": "−1"}, "those_methods_agree_on_it": true, "formation_energy_of_this_site's_bare_vacancy,_before_any_settling_elsewhere,_by_charge_eV": {"+2": {"r²SCAN": 4.61, "HSE06": 4.98, "DD-PBE0": 6.15, "HISS": 6.18, "HSE06, relaxed": 5.04}, "0": {"r²SCAN": 3.83, "HSE06": 3.64, "DD-PBE0": 3.74, "HISS": 4.0, "HSE06, relaxed": 3.65}}, "energy_of_filling_it_from_½N₂,_with_electrons_at_the_conduction_edge_eV": {"from charge 0 to −1": {"r²SCAN": 0.23, "HSE06": 0.17, "DD-PBE0": -0.41, "HISS": -0.39, "HSE06, relaxed": 0.14}, "from charge +2 to −1": {"r²SCAN": -0.54, "HSE06": -1.17, "DD-PBE0": -2.81, "HISS": -2.57, "HSE06, relaxed": -1.25}}, "note_on_the_runs": "A run of rough relaxations has up to four, with the time of all and the steps of the longest.", "run_times": ["rough r²SCAN relaxations of a search, in our DFT code, 27 runs (180 atoms): 67 to 2,469 s each on 4 vCPUs (AMD EPYC, Intel Xeon).", "relaxations with a learned potential, and not DFT, 2 runs (180 atoms): 6 to 7 s each on one shared H100.", "r²SCAN relaxation and single point, in our DFT code, 4 runs (180 atoms): 213 to 868 s each on 8 vCPUs (AMD EPYC, Intel Xeon).", "single points in HSE06, DD-PBE0, HISS, with the search for lower states, in our DFT code, 3 runs (180 atoms): 50 to 113 s each on one H100.", "HSE06 relaxation and single point, in our DFT code, 3 runs (180 atoms): 24 to 45 s each on one H100.", "r²SCAN force constants by finite differences, in our DFT code, 3 runs (180 atoms): 244 to 468 s each on 8 vCPUs (AMD EPYC).", "the molecule N₂ in each method, with its modes, in our DFT code (2 atoms): 323 s on 8 vCPUs (Intel Xeon).", "the molecule O₂ in each method, in our DFT code (2 atoms): 46 s on one H200.", "rough r²SCAN relaxations of a search, in our DFT code (180 atoms): 33 s on 8 vCPUs (AMD EPYC).", "single points in HSE06, DD-PBE0, HISS, with the search for lower states, in our DFT code (180 atoms): 35 s on one H200.", "HSE06 relaxation and single point, in our DFT code (180 atoms): 20 s on one H200.", "single points in r²SCAN, HSE06, DD-PBE0, HISS, with the search for lower states, in our DFT code (180 atoms): 117 s on one H200.", "single points in HSE06, with the search for lower states, in our DFT code (180 atoms): 35 s on one H200."]}